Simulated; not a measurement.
{"material": "amorphous SiO₂/largely crystalline HfO₂ with an oxide layer of Eu", "family": "dipole layers between amorphous silica and largely crystalline hafnia", "design": {"dopant": "Eu", "codopant": null, "share": 50}, "added_cations_1e14_per_cm2": {"Eu": 7.26}, "method": "Learned potentials made this structure. NEP89 quenched the two films, and PET-MAD relaxed them, and then, with every mass set to 25 u, melted the middle of the stack at 5000 K, held it at 3200 K for 4.5 ps, cooled it to 1400 K in 9 ps and then to 100 K, and relaxed it. r²SCAN in VASP at 420 eV (PAW, Γ point, dipole correction) then relaxed it for up to 12 steps, towards 0.12 eV/Å. Atoms tagged 0 stayed where the potentials put them, and those tagged 2 moved as one body. A threshold shift is the vacuum step of a blank, which is the same stack with a layer of HfO₂, less this stack's. The learned potential is poor for open 4f shells, so it melted Y in place of Eu, and only the DFT relaxation tells the two apart. There Eu is trivalent, with its 4f electrons held in the core, so their levels are left out of the gap. Our DFT code has no PAW file of Eu, Gd or Yb with 4f in the core, so VASP calculated these cells. The undoped ones are our DFT code's.", "check_against_measurements": "This method missed its check: for six elements, differences between mean shifts were 0.32 V off, where 0.25 was allowed and predicting no change gives 0.44. That supports a large change's direction, and not its size. The other quantities are unchecked. No measured shift was compared for Eu.", "limits": "There is no silicon channel, gate metal or fixed charge, and the layer was put at the interface by hand. The potentials have no explicit long-range electrostatics. PET-MAD's energies favour large dipoles more than r²SCAN's do, so it probably exaggerates differences between layers. The slab's free faces can set its gap. The melt's height is fixed by an assumed volume for each oxide, which the added thickness mostly repeats.", "note": "This is one small glass. Its step scatters from glass to glass by 0.6 to 1.2 V, depending on the layer, so only the mean of many is a prediction. A state's shares are of its weight inside VASP's PAW spheres, and another division would give other shares.", "zero_of_the_shifts": "The blank only adds HfO₂ to HfO₂, which should shift nothing, yet its vacuum step lies 0.26 ± 0.05 V from that of the stack with no layer, for an unknown cause. So the zero of these shifts is unsure by about that much, and those from the blank were mostly more negative than the measured ones.", "threshold_shift_of_all_cells_V": {"mean": -0.406, "standard_error": 0.071, "cells": 128, "mean_from_the_stack_with_no_layer": -0.141}, "r2SCAN": {"vacuum_step_hafnia_less_silica_eV": -2.333, "slab_gap_eV": 1.449, "highest_filled_state_shares": {"Si": 0.03, "O": 0.97, "Hf": 0.0, "Eu": 0.0}, "lowest_empty_state_shares": {"Si": 0.0, "O": 0.15, "Hf": 0.85, "Eu": 0.0}, "threshold_shift_V": 0.938, "largest_force_left_eV_per_angstrom": 0.234, "dopants": {"Eu": {"effective_coordination_number": 5.13, "oxygen_bond_angstrom": 2.316, "share_of_its_oxygens_on_Si": 0.44, "share_of_its_oxygens_on_Hf": 0.52}}, "Si_O_Si_bridges": 42, "oxygens_on_one_Si": 12, "O_O_bonds": 0}, "structure_from_the_learned_potentials": {"cell_angstrom": [10.5, 10.5, 29.0], "elements": "Si O O Si O O O O O O O O O O Si O O O O Si O Si O Si O O O Si O O Si O Si Si O O O O O Si O O Si Si Si Si Si O O O O O O Si Si O O O Si Si Si Si O O O O O O Si Si O O O O Hf O O Hf Hf O O Hf O O O O O Hf Hf O O Hf Hf O O Hf O O O O O Hf O O O Hf Hf Hf O O Hf O O O Hf O O O O O O O O Hf O Hf Hf Hf Hf O O O O O O O O Hf Hf Hf Hf O O O Eu Eu O O O Eu O Eu O Eu O O Eu Eu O Eu O O O O", "tags": "10011111001101001000000010101101100110010001010000011001001111001111100122122122222111111222112121112121222112121222112211221121211122121222111111111111111111111111", "positions_angstrom": [[5.342, 5.406, 9.905], [6.033, 1.217, 6.322], [3.886, 8.082, 8.638], [3.419, 6.63, 11.826], [0.386, 2.232, 12.026], [0.1, 5.517, 9.53], [10.017, 0.565, 9.968], [6.778, 5.666, 10.634], [4.447, 2.524, 8.049], [1.002, 2.716, 5.286], [2.908, 3.118, 12.391], [9.408, 0.134, 12.545], [8.086, 0.843, 8.008], [1.408, 7.758, 9.729], [3.244, 1.565, 8.578], [6.092, 9.52, 7.854], [10.288, 6.905, 11.661], [9.304, 9.105, 8.057], [6.905, 5.936, 6.051], [1.547, 9.244, 5.889], [5.449, 5.414, 8.301], [9.769, 4.477, 8.518], [0.288, 3.91, 7.418], [2.596, 6.413, 6.012], [6.61, 0.019, 12.536], [10.462, 9.365, 5.61], [8.054, 9.382, 10.193], [6.982, 0.121, 7.024], [4.23, 6.166, 13.126], [4.671, 4.078, 10.584], [2.14, 1.703, 5.9], [0.836, 4.462, 13.604], [7.298, 3.124, 14.366], [4.805, 9.402, 8.825], [7.857, 9.764, 5.956], [9.032, 3.414, 9.409], [2.786, 8.095, 12.004], [8.753, 5.523, 7.828], [1.642, 5.239, 5.414], [3.854, 2.782, 11.116], [5.622, 3.816, 6.15], [9.032, 7.354, 5.993], [8.516, 5.862, 6.264], [7.989, 0.272, 13.341], [4.952, 2.414, 6.498], [0.06, 0.714, 11.489], [9.152, 8.893, 6.422], [4.192, 6.049, 5.993], [2.104, 0.169, 5.348], [2.278, 7.878, 5.307], [9.487, 4.816, 5.403], [2.834, 2.123, 10.027], [1.421, 10.349, 11.702], [5.515, 5.344, 6.665], [2.284, 7.912, 8.39], [5.223, 9.639, 10.4], [2.138, 6.531, 7.567], [2.01, 1.713, 7.536], [8.836, 10.295, 9.111], [2.475, 9.535, 12.655], [0.895, 6.439, 10.551], [1.406, 3.008, 13.047], [3.814, 0.082, 8.416], [1.738, 9.137, 7.493], [2.143, 5.729, 11.312], [1.852, 9.368, 14.11], [4.462, 6.608, 10.565], [5.014, 1.666, 11.308], [5.2, 0.12, 11.704], [0.465, 4.179, 5.828], [3.65, 2.209, 5.551], [3.96, 10.248, 12.678], [7.237, 9.945, 23.648], [1.989, 2.934, 23.666], [7.388, 8.347, 19.547], [1.99, 9.938, 23.653], [4.433, 6.431, 23.714], [2.405, 8.066, 19.575], [5.862, 2.934, 22.174], [9.677, 2.938, 23.712], [7.237, 2.941, 23.642], [0.617, 9.939, 22.182], [9.678, 6.441, 23.705], [3.684, 8.198, 17.949], [8.622, 9.985, 19.822], [10.222, 3.044, 16.348], [0.834, 2.964, 20.074], [4.805, 2.809, 18.177], [7.26, 4.586, 19.604], [1.989, 6.441, 23.664], [4.433, 2.929, 23.709], [0.619, 2.94, 22.191], [2.14, 4.646, 19.653], [8.718, 5.089, 18.22], [10.002, 4.689, 21.896], [4.808, 9.963, 18.133], [2.025, 8.186, 21.702], [0.909, 9.857, 20.019], [6.067, 9.931, 19.995], [3.391, 3.003, 19.642], [7.274, 8.188, 21.697], [10.352, 6.472, 17.918], [10.0, 8.19, 21.89], [0.825, 6.395, 19.987], [2.028, 4.691, 21.709], [8.532, 8.189, 23.279], [3.281, 1.181, 23.287], [7.489, 1.149, 19.488], [3.401, 6.157, 19.362], [7.275, 4.696, 21.693], [2.329, 1.138, 19.593], [4.432, 9.931, 23.712], [9.079, 7.932, 18.45], [9.678, 9.939, 23.705], [8.528, 1.189, 23.276], [7.272, 1.19, 21.69], [8.552, 2.927, 19.664], [6.571, 6.486, 19.98], [10.001, 1.192, 21.892], [4.746, 1.182, 21.89], [3.411, 9.892, 19.743], [0.898, 1.206, 18.226], [4.751, 4.685, 21.899], [3.281, 8.181, 23.288], [6.027, 2.949, 19.985], [7.691, 5.069, 16.374], [8.529, 4.689, 23.279], [10.173, 9.88, 18.38], [5.863, 9.935, 22.179], [0.916, 4.629, 18.0], [4.582, 9.533, 16.049], [6.11, 1.193, 18.012], [2.025, 1.194, 21.702], [4.749, 8.183, 21.896], [2.382, 6.401, 16.088], [7.239, 6.44, 23.658], [8.205, 1.819, 13.968], [0.62, 6.44, 22.187], [5.868, 6.435, 22.184], [3.284, 4.682, 23.292], [10.11, 2.781, 18.342], [6.509, 8.71, 17.756], [7.032, 3.198, 15.963], [3.599, 4.008, 17.029], [8.296, 7.332, 10.732], [2.289, 8.678, 16.072], [6.071, 3.373, 13.399], [8.942, 1.071, 17.909], [1.095, 8.117, 18.017], [4.322, 6.116, 17.242], [0.273, 9.877, 16.415], [6.458, 8.666, 15.593], [7.876, 6.95, 12.855], [10.235, 1.105, 15.317], [8.046, 9.876, 14.672], [6.095, 4.615, 17.93], [1.677, 4.209, 15.846], [6.231, 5.46, 12.851], [6.321, 6.412, 15.828], [9.739, 6.073, 13.684], [3.6, 1.149, 17.916], [8.163, 4.578, 14.281], [9.582, 6.184, 16.012], [1.503, 2.197, 14.472]]}, "structure_after_r2SCAN": {"cell_angstrom": [10.5, 10.5, 29.0], "elements": "Si O O Si O O O O O O O O O O Si O O O O Si O Si O Si O O O Si O O Si O Si Si O O O O O Si O O Si Si Si Si Si O O O O O O Si Si O O O Si Si Si Si O O O O O O Si Si O O O O Hf O O Hf Hf O O Hf O O O O O Hf Hf O O Hf Hf O O Hf O O O O O Hf O O O Hf Hf Hf O O Hf O O O Hf O O O O O O O O Hf O Hf Hf Hf Hf O O O O O O O O Hf Hf Hf Hf O O O Eu Eu O O O Eu O Eu O Eu O O Eu Eu O Eu O O O O", "tags": "10011111001101001000000010101101100110010001010000011001001111001111100122122122222111111222112121112121222112121222112211221121211122121222111111111111111111111111", "positions_angstrom": [[5.382, 5.403, 9.896], [6.033, 1.217, 6.322], [3.886, 8.082, 8.638], [3.423, 6.531, 11.871], [0.552, 2.086, 11.79], [0.157, 5.592, 9.428], [10.185, 0.499, 9.774], [6.807, 5.746, 10.601], [4.447, 2.524, 8.049], [1.002, 2.716, 5.286], [3.089, 3.057, 12.338], [9.642, -0.115, 12.32], [8.086, 0.843, 8.008], [1.491, 7.786, 9.782], [3.244, 1.565, 8.578], [6.092, 9.52, 7.854], [10.297, 6.911, 11.628], [9.304, 9.105, 8.057], [6.905, 5.936, 6.051], [1.547, 9.244, 5.889], [5.449, 5.414, 8.301], [9.769, 4.477, 8.518], [0.288, 3.91, 7.418], [2.596, 6.413, 6.012], [6.698, -0.257, 12.49], [10.462, 9.365, 5.61], [8.075, 9.516, 10.202], [6.982, 0.121, 7.024], [4.241, 6.011, 13.152], [4.856, 4.024, 10.611], [2.14, 1.703, 5.9], [0.931, 4.185, 13.449], [7.436, 2.8, 14.078], [4.805, 9.402, 8.825], [7.857, 9.764, 5.956], [9.082, 3.478, 9.482], [2.842, 7.994, 12.228], [8.753, 5.523, 7.828], [1.642, 5.239, 5.414], [4.036, 2.705, 11.079], [5.622, 3.816, 6.15], [9.032, 7.354, 5.993], [8.516, 5.862, 6.264], [8.183, 0.054, 13.073], [4.952, 2.414, 6.498], [0.247, 0.583, 11.27], [9.152, 8.893, 6.422], [4.192, 6.049, 5.993], [2.104, 0.169, 5.348], [2.278, 7.878, 5.307], [9.487, 4.816, 5.403], [2.926, 2.104, 10.046], [1.618, 10.233, 11.49], [5.515, 5.344, 6.665], [2.284, 7.912, 8.39], [5.254, 9.52, 10.389], [2.138, 6.531, 7.567], [2.01, 1.713, 7.536], [8.873, 10.331, 9.059], [2.569, 9.531, 12.606], [0.909, 6.444, 10.513], [1.556, 2.791, 12.849], [3.814, 0.082, 8.416], [1.738, 9.137, 7.493], [2.108, 5.707, 11.342], [1.853, 9.55, 14.048], [4.419, 6.53, 10.579], [5.172, 1.556, 11.217], [5.302, 0.02, 11.664], [0.465, 4.179, 5.828], [3.65, 2.209, 5.551], [4.051, 10.212, 12.645], [7.448, 9.305, 23.304], [2.2, 2.294, 23.322], [7.558, 7.732, 19.219], [2.2, 9.298, 23.31], [4.643, 5.791, 23.371], [2.642, 7.465, 19.282], [6.072, 2.294, 21.83], [9.887, 2.298, 23.368], [7.447, 2.301, 23.298], [0.827, 9.299, 21.838], [9.889, 5.801, 23.362], [3.894, 7.637, 17.645], [8.786, 9.352, 19.539], [10.369, 2.419, 16.077], [1.07, 2.284, 19.73], [4.988, 2.202, 17.957], [7.433, 3.985, 19.287], [2.2, 5.801, 23.32], [4.643, 2.289, 23.366], [0.829, 2.3, 21.847], [2.398, 3.978, 19.281], [8.836, 4.67, 18.011], [10.212, 4.049, 21.552], [5.044, 9.373, 17.769], [2.236, 7.546, 21.358], [1.116, 9.267, 19.725], [6.257, 9.302, 19.66], [3.615, 2.322, 19.448], [7.484, 7.548, 21.353], [10.557, 5.879, 17.758], [10.211, 7.55, 21.546], [1.032, 5.749, 19.697], [2.239, 4.051, 21.365], [8.742, 7.549, 22.935], [3.492, 0.541, 22.943], [7.695, 0.536, 19.168], [3.575, 5.586, 19.116], [7.486, 4.056, 21.349], [2.525, 0.491, 19.264], [4.643, 9.291, 23.368], [9.287, 7.318, 18.252], [9.889, 9.299, 23.361], [8.739, 0.549, 22.932], [7.483, 0.55, 21.346], [8.725, 2.346, 19.252], [6.686, 5.876, 19.667], [10.211, 0.552, 21.548], [4.956, 0.542, 21.546], [3.63, 9.287, 19.413], [1.14, 0.514, 17.825], [4.961, 4.045, 21.555], [3.492, 7.541, 22.944], [6.232, 2.311, 19.685], [7.911, 4.577, 16.148], [8.739, 4.049, 22.935], [10.337, 9.225, 18.117], [6.073, 9.295, 21.836], [1.008, 4.003, 17.78], [4.831, 8.949, 15.719], [6.322, 0.61, 17.7], [2.236, 0.554, 21.358], [4.96, 7.543, 21.553], [2.558, 5.878, 15.828], [7.449, 5.8, 23.314], [8.365, 1.612, 13.511], [0.83, 5.8, 21.843], [6.078, 5.795, 21.84], [3.495, 4.042, 22.948], [10.329, 2.077, 18.016], [6.768, 8.148, 17.394], [7.343, 2.722, 15.696], [3.635, 3.491, 17.08], [8.293, 7.416, 10.74], [2.47, 8.121, 15.776], [6.08, 3.101, 13.327], [9.152, 0.405, 17.677], [1.314, 7.515, 17.78], [4.564, 5.585, 16.956], [0.281, 9.059, 16.147], [6.792, 8.191, 15.116], [7.832, 6.94, 12.994], [10.554, 0.364, 14.942], [8.381, 9.697, 14.43], [6.276, 3.977, 17.628], [1.786, 3.692, 15.619], [6.258, 5.243, 12.819], [6.531, 5.874, 15.549], [9.845, 5.778, 13.542], [3.822, 0.553, 17.611], [8.271, 4.261, 13.997], [9.81, 5.631, 15.837], [1.705, 1.863, 14.181]]}, "run_times": ["melt and quench of 2 cells with the learned potential PET-MAD, 64 runs (164 atoms): 2,331 to 5,099 s each on 4 vCPUs (AMD EPYC, Intel Xeon).", "r²SCAN relaxation in VASP, 128 runs (164 atoms): 930 to 4,250 s each on 16 vCPUs (AMD EPYC, Intel Xeon).", "HSE06 single point in VASP, 4 runs (164 atoms): 1,273 to 1,551 s each on 16 vCPUs (AMD EPYC)."]}